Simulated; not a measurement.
{"formula": "CoTi(PO4)2", "space_group": "P-1", "property": "a calculation that gave no result", "of": {"calculation": "the phonons' Boltzmann equation", "settings": {"functional": "r2SCAN+U", "temperature": 300, "grain": 100}}, "method": {"name": "the phonons' Boltzmann equation, for the crystal as relaxed in r²SCAN+U (U = 2.3 eV on Co and 1.4 eV on Ti)", "program": "dft"}, "notes": ["The remaining notes are on the crystal's structure and ground state.", "In our tests on oxides, the gap in r²SCAN with a U missed measured ones by 0.5 eV on average, and was about as often too wide as too narrow.", "r²SCAN+U can choose the wrong magnetic order, or give one to a crystal that really has none.", "With a U, an order of the d orbitals can distort a crystal far more than it really does."], "caution": "Some of these results are doubtful; see the notes after them.", "structure": {"cell": {"a": 4.857, "b": 5.846, "c": 9.832, "alpha": 90.08, "beta": 90.81, "gamma": 90.38}, "sites": [["Co", "2i", 0.0504, 0.2489, 0.2732], ["Ti", "2i", 0.4535, 0.2497, 0.7739], ["P", "2i", 0.1275, 0.7496, 0.4057], ["P", "2i", 0.4243, 0.7503, 0.9061], ["O", "2i", 0.1622, 0.7469, 0.5564], ["O", "2i", 0.1769, 0.2474, 0.6373], ["O", "2i", 0.2689, 0.2453, 0.1063], ["O", "2i", 0.2782, 0.5499, 0.3312], ["O", "2i", 0.2798, 0.9581, 0.8352], ["O", "2i", 0.2833, 0.9498, 0.3333], ["O", "2i", 0.2841, 0.5423, 0.8315], ["O", "2i", 0.3471, 0.7465, 0.0578]], "relaxed_in": "r²SCAN+U (U = 2.3 eV on Co and 1.4 eV on Ti)", "starting_structure": "a calculated one from the Materials Project"}, "ground_state": {"method": "r²SCAN+U", "program": "dft", "energy_above_hull_meV_per_atom": 34, "magnetic_order": "antiferromagnetic"}, "notes_on_the_results": {"notes": ["Those differ slightly, which adds to the error of any difference between the runs, and can by itself fail a check.", "It was stopped before it finished.", "The remaining notes are on the crystal's structure and ground state.", "The crystal's structure is within 0.1 Å of space group P2_1/m.", "The crystal's relaxation began in space group P2_1/m with 24 atoms in the primitive cell, and didn't keep that symmetry."]}, "run_times": {"this_calculation": ["Drawing of randomly displaced supercells: 8 s on 4 vCPUs (AMD EPYC).", "PBEsol+U single point, 3 runs (48 atoms, spin-polarised): from 12 s (18 k-points) to 35 s (72 k-points) on 16 vCPUs (AMD EPYC), summing to 63 s.", "PBEsol+U search for the lowest filling of the orbitals (48 atoms, 8 k-points, spin-polarised, light settings): 4.5 min on 16 vCPUs (AMD EPYC).", "r²SCAN+U single point, 53 runs (spin-polarised): from 97 s (192 atoms, 1 k-point) to 16 min (240 atoms, 3 k-points) on 16 vCPUs, summing to 5.2 h.", "r²SCAN+U single point, 3 runs (240 atoms, 1 k-point, spin-polarised): 1.9 to 4.4 min each on 32 vCPUs, summing to 8.6 min.", "PBEsol+U relaxation (48 atoms, 18 k-points, spin-polarised, 6 steps): 23 s on 16 vCPUs (AMD EPYC).", "r²SCAN+U single point, 12 runs (spin-polarised): from 18 min (240 atoms, 1 k-point) to 3.3 h (240 atoms, 3 k-points) on 32 vCPUs, summing to 18 h.", "r²SCAN+U single point, 3 runs (192 atoms, 1 k-point, spin-polarised): 19 to 28 min each on 16 vCPUs (AMD EPYC), summing to 68 min.", "PBEsol+U single point with band energies, 2 runs (48 atoms, 72 k-points, spin-polarised): 58 s (bands at 52 k-points) and 85 s (bands at 90 k-points) on 16 vCPUs (AMD EPYC).", "PBEsol+U DFPT permittivity and Born charges with their ground state (48 atoms, 32 k-points, 32-point k-mesh for the field's response in a reduced basis, spin-polarised): 11 min on 32 vCPUs (AMD EPYC).", "r²SCAN+U single point, with its SCF unconverged, 10 runs (spin-polarised): from 20 min (192 atoms, 2 k-points) to 2.2 h (240 atoms, 3 k-points) on 16 vCPUs, summing to 8.5 h.", "r²SCAN+U single point, with its SCF unconverged, 3 runs (240 atoms, 4 k-points, spin-polarised): 37 to 81 min each on 32 vCPUs (AMD EPYC), summing to 2.7 h.", "r²SCAN+U single point, out of memory (240 atoms, 4 k-points, spin-polarised): 29 s on 32 vCPUs (AMD EPYC).", "Together these used 922 vCPU-hours."]}}